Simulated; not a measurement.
{"formula": "Y2Mn2Co15", "space_group": "R-3m", "property": "magnetic ground state among collinear orders", "method": {"name": "r²SCAN", "program": "dft", "known_error": "On metals of V to Ni other than oxides and halides in our tests, it told rightly whether a magnet has a net moment or is an antiferromagnet in 82 of 96, made strong magnets' net moments 14% too large on average, and gave moments to 13 of 22 that have no magnetic order. Its competing phases and elements may have used any of our builds. Put on one zero, their energies agreed within 0.13 meV per atom in nine of ten, but about one magnetic run in fifty ended in another state."}, "notes": ["The moments are spins alone, and a site's is that within a sphere whose radius is about 0.4 of its atom's shortest bond.", "A label such as Co1 counts that element's sites, in the structure's order.", "Moments that are too large can reverse the polarisation's sign, as they do in iron.", "r²SCAN puts the magnetic metals Cr, Fe and Co too low in energy beside many of their compounds, so one that has been made can seem unstable, most of all where that element is among its competing phases.", "In our tests r²SCAN made most magnetic metals' net moments too large, a few by over half. A weak moment can be several times too large, and even a large one may not be real."], "caution": "Some of these results are doubtful; see the notes after them.", "structure": {"cell": {"a": 8.345, "c": 12.166}, "sites": [["Y", "6c", 0, 0, 0.3497], ["Mn", "6c", 0, 0, 0.1047], ["Co", "9d", 0.5, 0, 0.5], ["Co", "18f", 0.2847, 0, 0], ["Co", "18h", 0.1648, 0.8352, 0.4837]], "relaxed_in": "r²SCAN", "starting_structure": "a calculated one from the Alexandria database"}, "values": {"magnetic_order": "ferromagnetic", "kind_of_order_is_decided_in_this_method": true, "net_moment_μB_per_formula_unit": 31.49, "magnetisation_T": 1.5, "site_moments_μB": {"Y": -0.25, "Mn": 3.48, "Co1": 1.83, "Co2": 1.89, "Co3": 1.82}, "spin_polarisation_at_fermi_level_percent": -46, "list_of_orders": [{"order": "parallel spins", "energy_meV_per_magnetic_atom": 0}, {"order": "Co opposed to Mn (spins opposed in none of the Co1–Co2 pairs at 2.38 Å, none of the Co1–Co3 pairs at 2.43 Å, all of the Co1–Mn pairs at 2.52 Å and all of the Co3–Mn pairs at 2.62 Å)", "energy_meV_per_magnetic_atom": 125}, {"order": "spins opposed in none of the Co1–Co2 pairs at 2.38 Å, all of the Co1–Co3 pairs at 2.43 Å, none of the Co1–Mn pairs at 2.52 Å and all of the Co3–Mn pairs at 2.62 Å", "energy_meV_per_magnetic_atom": 196}, {"order": "spins opposed in all of the Co1–Co2 pairs at 2.38 Å, none of the Co1–Co3 pairs at 2.43 Å, none of the Co1–Mn pairs at 2.52 Å and none of the Co3–Mn pairs at 2.62 Å", "energy_meV_per_magnetic_atom": 255}]}, "ground_state": {"method": "r²SCAN", "program": "dft", "energy_above_hull_meV_per_atom": 2}, "notes_on_the_results": {"notes": ["By their coarse meshes of k-points, the list's energies can be several meV off.", "The polarisation is averaged over about 0.1 eV, and is negative since it favours the minority spin.", "This is the lowest state found from 12 collinear starts. The list's distances and energies, per Mn or Co atom, are from rougher runs with fewer k-points, on the structure relaxed from parallel spins. With the two compared states relaxed and with the full k-points, the best other state lies 113 meV per Mn or Co atom higher. The list leaves out further states, from +213 up."]}}